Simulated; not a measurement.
{"formula": "ZrVSi", "space_group": "P4/nmm", "property": "vacancy", "of": {"defect": "Si vacancy", "charge": 0}, "method": {"name": "r²SCAN supercell, relaxed in a fixed cell", "program": "dft", "known_error": "In 25 pure metals the vacancy's energy was 0.3 eV from the measured one on average and up to 1.1 eV off; no alloy or metallic compound was checked, and of magnetic compounds only two oxides, whose O vacancies were 0.3 and 0.9 eV too high."}, "notes": ["It is in an antiferromagnetic supercell of 96 atoms that repeats every 10.4 Å.", "In the compound the chemical potential of Si is at most its element's, and wherever it is lower, the vacancy costs less by as much."], "caution": "The crystal's structure or ground state is in some doubt; see the notes after the results.", "values": {"formation_energy_with_its_atom_put_in_its_element_eV": 4.28, "the_same_with_no_atom_moved_eV": 4.3, "element_as": "Si (space group Fd-3m)", "change_of_net_moment_muB": 0.0}, "structure": {"origin_choice": 2, "cell": {"a": 3.678, "c": 7.233}, "sites": [["Zr", "2c", 0.25, 0.25, 0.3591], ["V", "2a", 0.75, 0.25, 0], ["Si", "2c", 0.25, 0.25, 0.756]], "relaxed_in": "r²SCAN", "starting_structure": "a measured one from the Crystallography Open Database"}, "ground_state": {"method": "r²SCAN", "program": "dft", "energy_above_hull_meV_per_atom": 0, "magnetic_order": "antiferromagnetic", "kind_of_order_is_decided_in_this_method": false}, "notes_on_the_results": {"notes": ["Relaxing moves the nearest atoms: 4 V by 0.01 Å inwards; 5 Zr by under 0.01 Å on average.", "A learned potential (PET-OMat) gave DFT its first guess, and found no other low minimum by pushing the atoms around this vacancy.", "The remaining notes are on the crystal's structure and ground state.", "The magnetic order is undecided, since the lowest states are too close to rank with confidence. Only some starts reach its moments, and DFT often gives such a metal moments that the real one lacks, so this one's may not be real."]}, "run_times": {"this_property": ["The learned potential PET-OMat, relaxations of a supercell with a vacancy (95 atoms, 1 defect position): 45 s on 16 vCPUs (AMD EPYC).", "r²SCAN relaxation in a fixed cell, 3 runs (18 k-points, spin-polarised, 4 steps): from 5.5 min (95 atoms) to 13 min (96 atoms) on 16 vCPUs (AMD EPYC), summing to 30 min.", "r²SCAN single point, 3 runs (spin-polarised): from 22 s (12 atoms, 768 k-points) to 11 min (95 atoms, 96 k-points) on 16 vCPUs (AMD EPYC), summing to 16 min.", "r²SCAN single point, 2 runs (12 atoms, 144 k-points, spin-polarised): 35 to 39 s each on 4 vCPUs (AMD EPYC).", "Together these used 12 vCPU-hours.", "Its runs, timed or not, include those on the perfect crystal, but not any shared ones behind its element's energy."]}}